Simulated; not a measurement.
{"formula": "InRhO3", "space_group": "Pnma", "property": "refractive index and optical absorption", "method": {"name": "r²SCAN by independent particles, moved to HSE06's gap, without excitons, local fields, phonons or spin–orbit coupling", "program": "dft"}, "notes": ["The onsets share the error of HSE06's gap. In our tests on 13 compounds of Ru, Rh or Os without moments, to which it gave under 2.3 eV, HSE06's gap was always wider than the measured one, by 0.35 eV on average.", "The remaining notes are on the crystal's structure and ground state.", "A real form can lie above another if it is made at high pressure or temperature. DFT can also misrank two forms, as r²SCAN puts rutile above anatase, and hcp Co above bcc.", "The gap of an oxide of Zn, Cd, In or tetravalent Sn in r²SCAN is often half the real one."], "caution": "Some of these results are doubtful; see the notes after them.", "structure": {"cell": {"a": 5.435, "b": 7.729, "c": 5.255}, "sites": [["In", "4c", 0.0646, 0.25, 0.4744], ["Rh", "4a", 0, 0, 0], ["O", "4c", 0.431, 0.25, 0.6374], ["O", "8d", 0.1983, 0.5775, 0.695]], "relaxed_in": "r²SCAN", "starting_structure": "a calculated one from the Materials Project"}, "values": {"refractive_index_at_long_wavelengths": 2.63, "electronic_permittivity": 6.89, "refractive_index_at_589_nm": 2.87, "refractive_index_at_589_nm_by_polarisation": {"along a": 2.85, "along b": 2.91, "along c": 2.83}, "birefringence_at_long_wavelengths": 0.022, "birefringence_at_589_nm": 0.088, "abbe_number": null, "onset_of_direct_absorption_at_1_per_μm_eV": 2.47, "onset_above_band_gap_eV": 0.28, "onset_of_direct_absorption_at_10_per_μm_eV": 3.0, "direct_absorption_at_589_nm_per_μm": 0, "efficiency_of_an_ideal_solar_cell_0.5_μm_thick_by_direct_absorption_percent": 10.9}, "ground_state": {"method": "r²SCAN", "program": "dft", "energy_above_hull_meV_per_atom": 47, "magnetic_order": "none"}, "notes_on_the_results": {"notes": ["The shift to HSE06's gap, of 1.27 eV, is probably set by d or f levels. It would then be false for the other transitions, and this spectrum far from the real one.", "Every transition is moved up by 1.27 eV, which makes the least direct gap 2.19 eV, as in HSE06. That is also its band gap.", "The transition across r²SCAN's least direct gap, at Γ, is forbidden or nearly so: its Kane energy 2|p|²/m is under 0.01 eV. The first transition at that point whose mean Kane energy is 1 eV or more lies 2.28 eV higher.", "Some polarisation reaches 1 per μm at 2.43 eV, and at 2.71 eV all of them do, a spread of 0.28 eV. By axis, it is first reached at 2.71 eV along a, 2.43 eV along b and 2.68 eV along c.", "Up to 9 eV, the mean ε₂, smoothed, has peaks of 7.9 at 3.6 eV and 7.8 at 6.0 eV.", "The mean index rises by 0.2738 from 656 to 486 nm, for an Abbe number of 6.8, which doesn't count, since the crystal absorbs at or near those wavelengths.", "Sunlight (AM1.5G) offers 10.7 mA/cm² above the band gap of 2.19 eV, of which a film 500 nm thick on a mirror, with no reflection at its front, absorbs 6.3. With only the radiative loss of a perfect absorber with that gap, a film's efficiency would be 10.9%. That is as uncertain as the absorption near the edge.", "The shift exceeds the gap that it corrects, so the strength of the absorption near the edge is uncertain.", "The remaining notes are on the crystal's structure and ground state.", "Another structure of this formula, one from the Materials Project in space group P2_1/c, lies 30 meV per atom below the crystal."], "on_the_method": {"known_error": "In our test on pyrite, in which so large a shift was set by d levels, this method put the edge of absorption over 1 eV too high."}}, "run_times": {"this_property": ["HSE06 single point with band energies (20 atoms, 64 k-points, bands at 2 k-points): 25 s on 16 vCPUs (AMD EPYC).", "r²SCAN single point with independent-particle optics, 2 runs (20 atoms, 150 k-points): 21 s (1 k-point for the optics, 45 empty bands) and 6.6 min (72 empty bands) on 4 vCPUs (AMD EPYC).", "Together these used 35 vCPU-minutes."]}}